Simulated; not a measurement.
{"formula": "LaTiO3", "space_group": "R-3c", "property": "electric field gradients and quadrupole couplings", "method": {"name": "r²SCAN+U (U = 1.4 eV on Ti)", "program": "dft", "known_error": "In our tests on 74 crystals, none a known magnet or with a U, 83 quadrupole couplings lay typically 10% from the measured ones, but small ones can be far off, and in four salts with nearly degenerate d orbitals Fe's Mössbauer splittings were mostly 1.6 to 3 times too large."}, "notes": ["The gradients are for atoms at rest. Vzz is the tensor's principal value of largest size. A coupling is the size of eQVzz/h, for the isotope's tabulated quadrupole moment Q (Stone, IAEA, INDC(NDS)-0833, 2021).", "The gradients are those of the magnetic state, whose order, uneven filling of the orbitals or slight distortion can give a site a gradient or an asymmetry that the structure's symmetry forbids. Where it makes a site's atoms differ, the largest is given. An NQR line leaves out the hyperfine field of that order, which would split it.", "The remaining notes are on the crystal's structure and ground state.", "r²SCAN+U can choose the wrong magnetic order, or give one to a crystal that really has none.", "A U can give moments to a compound with one d electron that really has none, as it does the metal SrVO₃, and VO₂, whose ions really pair."], "caution": "The crystal's structure or ground state is in some doubt; see the notes after the results.", "values": {"sites": {"La": {"Vzz_1e21_V_per_m2": 10.3, "asymmetry": 0.0, "Vzz_axis": "along c", "isotope": "139La", "quadrupole_coupling_size_MHz": 51.2, "highest_NQR_line_MHz": 11.0}, "Ti": {"Vzz_1e21_V_per_m2": -6.0, "asymmetry": 0.0, "isotope": "49Ti", "quadrupole_coupling_size_MHz": 35.8, "highest_NQR_line_MHz": 7.68}, "O": {"Vzz_1e21_V_per_m2": 1.29, "asymmetry": 0.16, "isotope": "17O", "quadrupole_coupling_size_MHz": 0.798, "highest_NQR_line_MHz": 0.238}}}, "structure": {"cell": {"a": 5.749, "c": 13.13}, "sites": [["La", "6a", 0, 0, 0.25], ["Ti", "6b", 0, 0, 0], ["O", "18e", 0.4184, 0, 0.25]], "relaxed_in": "r²SCAN+U (U = 1.4 eV on Ti)", "starting_structure": "a calculated one from the Open Quantum Materials Database"}, "ground_state": {"method": "r²SCAN+U", "program": "dft", "energy_above_hull_meV_per_atom": 11, "magnetic_order": "antiferromagnetic"}, "notes_on_the_results": {"notes": ["The remaining notes are on the crystal's structure and ground state.", "The crystal lies 11 meV per atom above another structure of this formula, a measured one (COD 1532652) in space group Pnma.", "The electrons with a U may settle in several states, and this is the lowest that a search found in this cell."]}, "run_times": {"this_property": ["r²SCAN+U single point with electric field gradients (10 atoms, 432 k-points, spin-polarised): 16 s on 16 vCPUs (AMD EPYC)."]}}